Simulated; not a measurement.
{"formula": "Zr4FeSi", "space_group": "P4/mcc", "property": "electric field gradients and quadrupole couplings", "method": {"name": "r²SCAN", "program": "dft", "known_error": "In our tests on 74 crystals, none a known magnet or with a U, 83 quadrupole couplings lay typically 10% from the measured ones, but small ones can be far off, and in four salts with nearly degenerate d orbitals Fe's Mössbauer splittings were mostly 1.6 to 3 times too large."}, "notes": ["The gradients are for atoms at rest. Vzz is the tensor's principal value of largest size. A coupling is the size of eQVzz/h, for the isotope's tabulated quadrupole moment Q (Stone, IAEA, INDC(NDS)-0833, 2021).", "The gradients are those of the magnetic state, whose order, uneven filling of the orbitals or slight distortion can give a site a gradient or an asymmetry that the structure's symmetry forbids. Where it makes a site's atoms differ, the largest is given. An NQR line leaves out the hyperfine field of that order, which would split it.", "The remaining notes are on the crystal's structure and ground state.", "r²SCAN puts the magnetic metals Cr, Fe and Co too low in energy beside many of their compounds, so one that has been made can seem unstable, most of all where that element is among its competing phases.", "r²SCAN can give a metal moments that are too large, or that the real one lacks, and can choose the wrong order."], "caution": "Some of these results are doubtful; see the notes after them.", "structure": {"cell": {"a": 6.635, "c": 5.268}, "sites": [["Zr", "8m", 0.1588, 0.3376, 0], ["Fe", "2a", 0, 0, 0.25], ["Si", "2c", 0.5, 0.5, 0.25]], "relaxed_in": "r²SCAN", "starting_structure": "a calculated one from the Alexandria database"}, "values": {"sites": {"Zr": {"Vzz_1e21_V_per_m2": 5.39, "asymmetry": 0.83, "Vzz_axis": "at right angles to c (towards a neighbouring Zr)", "isotope": "91Zr", "quadrupole_coupling_size_MHz": 23.0, "highest_NQR_line_MHz": 6.25}, "Fe": {"Vzz_1e21_V_per_m2": -3.72, "asymmetry": 0.0}, "Si": {"Vzz_1e21_V_per_m2": 4.53, "asymmetry": 0.0}}}, "ground_state": {"method": "r²SCAN", "program": "dft", "energy_above_hull_meV_per_atom": 78, "magnetic_order": "ferromagnetic"}, "notes_on_the_results": {"notes": ["At Fe and Si, a coarser mesh of k-points may change the gradient by up to a quarter, or by 0.04 × 10²¹ V/m² where it is small.", "Where the asymmetry is near 1, Vzz's sign and axis say little."]}, "run_times": {"this_property": ["r²SCAN single point with electric field gradients, 2 runs (12 atoms, spin-polarised): 36 s (384 k-points) and 46 s (784 k-points) on 16 vCPUs (AMD EPYC)."]}}